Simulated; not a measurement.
{"formula": "CuN3", "space_group": "I4_1/amd", "property": "the band gap in LAK, TASK, mTASK or HLE17, semilocal stand-ins for a hybrid", "method": {"name": "a meta-GGA made for gaps, starting from the crystal as relaxed in r²SCAN", "program": "VASP 6.6.1", "settings": {"functional": "HLE17"}, "run_in": "HLE17", "in_general": "Each meta-GGA is self-consistent on the ground state's structure and magnetic order, without spin–orbit coupling. In our tests against measured gaps, mean errors for s–p semiconductors and wide-gap insulators were: TASK +0.1 and −0.5 eV, mTASK +0.4 and +0.5, LAK −0.2 and −2.4, HLE17 −0.3 and −1.7, and r²SCAN −0.6 and −2.5. All were low for oxides with empty d shells, and TASK averaged −0.7 in oxides and fluorides. VASP gives the levels, and our own scripts find the band edges. Any check in GPAW calls Libxc through a wrapper of our own for LAK and HLE17, and makes some of its PAW files afresh.", "caveats": ["HLE17's authors scaled its exchange and correlation empirically, partly to match semiconductors' measured band gaps, and this crystal may have been among those used."]}, "structure": {"origin_choice": 2, "cell": {"a": 8.355, "c": 5.779}, "sites": [["Cu", "8c", 0, 0, 0], ["N", "8d", 0, 0, 0.5], ["N", "16h", 0, 0.0562, 0.6864]], "relaxed_in": "r²SCAN", "starting_structure": "a measured one from the Crystallography Open Database"}, "values": {"band_gap_in_HLE17_in_eV": 1.96, "excess_of_the_least_direct_gap_over_the_band_gap_in_HLE17_in_eV": 0}, "notes_on_the_results": {"notes": ["Band gap in HLE17, by VASP, on the structure that r²SCAN gave: 1.96 eV, direct, at Γ.", "Band gap in r²SCAN itself, by our DFT code in the ground state: 1.38 eV, direct, at Γ."]}, "run_times": {"this_calculation": ["VASP, HLE17 ground state and band-edge search (16 atoms, 45 k-points): 4.7 min on 16 vCPUs (Intel Xeon)."]}}